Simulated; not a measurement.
{"formula": "AgScS2", "space_group": "P3m1", "property": "band gap", "method": {"name": "HSE06, without phonons or spin–orbit coupling, but for the values that name the coupling", "program": "dft", "known_error": "In our tests on 80 compounds of Cu or Ag, HSE06 missed the measured gap by 0.35 eV on average, and was usually too narrow."}, "structure": {"cell": {"a": 3.78, "c": 6.751}, "sites": [["Ag", "1a", 0, 0, 0], ["Sc", "1b", "1/3", "2/3", 0.4436], ["S", "1a", 0, 0, 0.6405], ["S", "1c", "2/3", "1/3", 0.2251]], "relaxed_in": "r²SCAN", "starting_structure": "a calculated one from the Alexandria database"}, "values": {"band_gap_eV": 2.57, "gap_type": "indirect", "valence_top_at": "Γ", "conduction_bottom_at": "L", "least_direct_gap_eV": 3.08, "least_direct_gap_at": "Γ", "band_gap_with_spin_orbit_eV": 2.54}, "ground_state": {"method": "r²SCAN", "program": "dft", "energy_above_hull_meV_per_atom": 0, "band_gap_eV": 1.83, "magnetic_order": "none"}, "notes_on_the_results": {"notes": ["The gap with spin–orbit coupling is HSE06's, less the 0.03 eV that the coupling takes from the gap in r²SCAN on this structure."]}, "run_times": {"this_property": ["HSE06 single point with band energies (4 atoms, 144 k-points, bands at 2 k-points): 12 s on 16 vCPUs (AMD EPYC).", "r²SCAN+SOC single point with band energies (4 atoms, 144 k-points, with a search for the band edges over many further k-points): 6 s on 16 vCPUs (AMD EPYC).", "Together these used 4.8 vCPU-minutes.", "Of these, the runs added for a study of the band edges with spin–orbit coupling (methods run: r²SCAN+SOC) used 96 vCPU-seconds.", "A calculation may also rest on runs that weren't added for it."]}}